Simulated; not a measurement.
{"formula": "Li2CrO4", "space_group": "R-3", "property": "spin–orbit splittings at the band edges", "method": {"name": "r²SCAN with spin–orbit coupling", "program": "dft", "known_error": "In our tests on 11 semiconductors with no atom heavier than tellurium, r²SCAN's split-off energies were typically 5% under the measured ones (in Carrier and Wei, arXiv:cond-mat/0403409), while its gaps are usually too narrow, and its spin splittings have had only one test against measurement (Sakano et al., arXiv:1205.3005)."}, "notes": ["The bands, and so the gap, were made self-consistent with spin–orbit coupling, with no atom moved.", "The crystal has an inversion, which with time reversal keeps every level twofold, so no band's spins are split.", "Coordinates of k are in the reciprocal axes of the conventional cell.", "The remaining notes are on the crystal's structure and ground state.", "In a chromate or an alkali metal's vanadate, the gap in r²SCAN can be too wide, as four were by 15 to 23% in our tests."], "values": {"r²SCAN_gap_without_the_coupling_eV": 3.22, "r²SCAN_gap_with_the_coupling_eV": 3.22, "valence_top_at": "near k = (0, 0, 0.25)", "conduction_bottom_at": "zone-boundary point k = (0.5, 0, 0.5)", "valence_spin_splitting_meV": 0, "valence_spin_splitting_coefficient_α_eV_Å": 0, "conduction_spin_splitting_meV": 0, "conduction_spin_splitting_coefficient_α_eV_Å": 0}, "structure": {"cell": {"a": 13.947, "c": 9.311}, "sites": [["Li", "18f", 0.0164, 0.2086, 0.0853], ["Li", "18f", 0.0183, 0.2127, 0.4173], ["Cr", "18f", 0.0135, 0.2104, 0.7503], ["O", "18f", 0.0044, 0.3231, 0.751], ["O", "18f", 0.0767, 0.2056, 0.8963], ["O", "18f", 0.0806, 0.2088, 0.6062], ["O", "18f", 0.1035, 0.216, 0.2516]], "relaxed_in": "r²SCAN", "starting_structure": "a measured one from the Crystallography Open Database"}, "ground_state": {"method": "r²SCAN", "program": "dft", "energy_above_hull_meV_per_atom": 0, "magnetic_order": "none"}, "notes_on_the_results": {"notes": ["Without the coupling, neither edge is a threefold level that lies clear of the other bands, so no split-off energy is given."]}, "run_times": {"this_property": ["r²SCAN+SOC single point with band energies (42 atoms, 3×3×3 k-mesh, with a search for the band edges over many further k-points): 19 s on 16 vCPUs (AMD EPYC)."]}}